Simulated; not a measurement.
{"series": "added I (1/2 for each (1×1) cell), on bare B2 (110) faces of the class: metal", "what_changes": "the material, and with it the slab's cell and thickness", "about": "These values are gathered from the members' own records, and the series may have further members that aren't given here. A pair of members is compared in the methods that have both. The methods disagree on it if two put it in opposite orders, each by more than any stated margin, and it's otherwise too close to tell if one is within that margin. Signs are counted likewise. A percentage is null where the mean size is within the margin. Agreement between methods doesn't show that they're right.", "quantities": [{"quantity": "the mean energy of 1/2 I₂(g) → I(surface), in eV", "methods_and_checks": ["r²SCAN+rVV10, on the lowest structures that a search on learned potentials and DFT's relaxations found. A mean or a change counts from the starting surface. RPBE and rev-vdW-DF2 are single points on the r²SCAN+rVV10 structures and lattice, and of those only rev-vdW-DF2 has dispersion. The cell keeps the untreated lattice, so a modified layer can be strained. Energies have no zero-point, thermal or spin–orbit terms, and none is a barrier. Against measurements, r²SCAN+rVV10 overbound atoms on metals by a mean 12% of their bonds (28% for halogens), where RPBE erred by 5%, and its shifts of levels were off by 38%. Both missed our marks."], "members": [{"member": "bare NiAl(110), at 4.3 per nm²", "note": "The added atoms lie on the surface, and break none of its back bonds.", "r²SCAN+rVV10": -1.85, "RPBE": -1.09, "rev-vdW-DF2": -1.61}, {"member": "bare RuAl(110), at 4.0 per nm²", "note": "The added atoms lie on the surface, and break none of its back bonds. Its own record lists a doubt.", "r²SCAN+rVV10": -2.37, "RPBE": -1.63, "rev-vdW-DF2": -2.16}], "agreement": {"margin": 0.03, "all methods": {"on_each_member's_sign": {"agree": 2, "disagree": 0}, "on_each_pair's_order": {"agree": 1, "disagree": 0}}, "RPBE against r²SCAN+rVV10": {"on_each_member's_sign": {"agree": 2, "disagree": 0}, "on_each_pair's_order": {"agree": 1, "disagree": 0}, "mean_difference": 0.75, "mean_absolute_difference_as_percent_of_the_mean_size": 35.5, "mean_absolute_difference_in_changes_between_members_as_percent_of_their_mean_size": 3.8}, "rev-vdW-DF2 against r²SCAN+rVV10": {"on_each_member's_sign": {"agree": 2, "disagree": 0}, "on_each_pair's_order": {"agree": 1, "disagree": 0}, "mean_difference": 0.225, "mean_absolute_difference_as_percent_of_the_mean_size": 10.7, "mean_absolute_difference_in_changes_between_members_as_percent_of_their_mean_size": 5.8}}}, {"quantity": "the change of the work function, in eV", "methods_and_checks": ["r²SCAN+rVV10, on the lowest structures that a search on learned potentials and DFT's relaxations found. A mean or a change counts from the starting surface. RPBE and rev-vdW-DF2 are single points on the r²SCAN+rVV10 structures and lattice, and of those only rev-vdW-DF2 has dispersion. The cell keeps the untreated lattice, so a modified layer can be strained. Energies have no zero-point, thermal or spin–orbit terms, and none is a barrier. Against measurements, r²SCAN+rVV10 overbound atoms on metals by a mean 12% of their bonds (28% for halogens), where RPBE erred by 5%, and its shifts of levels were off by 38%. Both missed our marks."], "members": [{"member": "bare NiAl(110), at 4.3 per nm²", "r²SCAN+rVV10": -0.78, "RPBE": -0.71, "rev-vdW-DF2": -0.68}, {"member": "bare RuAl(110), at 4.0 per nm²", "note": "Its own record lists a doubt.", "r²SCAN+rVV10": -0.15, "RPBE": -0.17, "rev-vdW-DF2": -0.24}], "agreement": {"margin": 0.03, "all methods": {"on_each_member's_sign": {"agree": 2, "disagree": 0}, "on_each_pair's_order": {"agree": 1, "disagree": 0}}, "RPBE against r²SCAN+rVV10": {"on_each_member's_sign": {"agree": 2, "disagree": 0}, "on_each_pair's_order": {"agree": 1, "disagree": 0}, "mean_difference": 0.025, "mean_absolute_difference_as_percent_of_the_mean_size": 9.7, "mean_absolute_difference_in_changes_between_members_as_percent_of_their_mean_size": 14.3}, "rev-vdW-DF2 against r²SCAN+rVV10": {"on_each_member's_sign": {"agree": 2, "disagree": 0}, "on_each_pair's_order": {"agree": 1, "disagree": 0}, "mean_difference": 0.005, "mean_absolute_difference_as_percent_of_the_mean_size": 20.4, "mean_absolute_difference_in_changes_between_members_as_percent_of_their_mean_size": 30.2}}}]}